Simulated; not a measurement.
{"formula": "Cr3Al8", "space_group": "C2/m", "property": "Bader charges", "method": {"name": "r²SCAN, with Bader's analysis of the density", "program": "our DFT code", "known_error": "In our tests on over 100 crystals, our DFT code's and VASP's mean charges of an element differed by 0.01 e in the median, and by about 0.3 e at most, in perchlorates, where our DFT code's match a calculation with all the electrons."}, "notes": ["Sites are numbered by element in the order of the structure's list, and are given only where an element's atoms differ by 0.05 e or more.", "A Bader charge is not an oxidation state: in a salt it's usually smaller, and in an alloy it also counts how the atoms share the space.", "Our own script averages the atoms' charges, and gives any maximum of the density on a bond between two like atoms of a non-metal or metalloid to those atoms.", "Electrons between the atoms, as in an electride, count as an atom's unless the density has a maximum there.", "The remaining notes are on the crystal's structure and ground state.", "r²SCAN puts the magnetic metals Cr, Fe and Co too low in energy beside many of their compounds, so one that has been made can seem unstable, most of all where that element is among its competing phases.", "r²SCAN can give a metal moments that are too large, or that the real one lacks, and can choose the wrong order."], "values": {"mean_charges_e": {"Cr": -0.24, "Al": 0.09}, "charges_of_unlike_sites_e": {"Cr1": -0.2, "Cr2": -0.26, "Al1": 0.08, "Al2": -0.04, "Al3": 0.11, "Al4": 0.21}, "mean_basin_volumes_Å3": {"Cr": 15.6, "Al": 14.5}}, "structure": {"cell": {"a": 8.903, "b": 3.834, "c": 9.802, "beta": 103.21}, "sites": [["Cr", "2a", 0, 0, 0], ["Cr", "4i", 0.0903, 0, 0.64], ["Al", "4i", 0.1839, 0, 0.2749], ["Al", "4i", 0.2723, 0, 0.9098], ["Al", "4i", 0.3674, 0, 0.5452], ["Al", "4i", 0.4555, 0, 0.1827]], "relaxed_in": "r²SCAN", "starting_structure": "a guess, made by putting other elements into another crystal's structure, and relaxing or resizing it with learned potentials"}, "ground_state": {"method": "r²SCAN", "program": "our DFT code", "energy_above_hull_meV_per_atom": 40, "magnetic_order": "antiferromagnetic"}, "repeats": [{"of": "Bader's analysis", "report": ["The program critic2 divided VASP's r²SCAN density of our DFT code's structure among the atoms by Bader's method.", "Bader charges, in e, as each element's mean: Cr −0.22 and Al +0.08.", "Where an element's atoms differ, their charges by site are: Cr1 −0.17, Cr2 −0.24, Al1 +0.06, Al2 −0.04, Al3 +0.10 and Al4 +0.20."]}], "run_times": {"this_property": ["Our DFT code, r²SCAN single point with Bader charges (22 atoms, 392 k-points, spin-polarised): 44 s on 16 vCPUs (AMD EPYC)."]}}